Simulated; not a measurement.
{"formula": "AlN", "space_group": "R3m", "property": "band gap under pressure", "method": {"name": "r²SCAN, from cells of slightly less and more volume with the shape and atoms relaxed, at 0 K", "program": "dft", "known_error": "In our tests of r²SCAN on nine mostly stiff crystals without moments, the gap's dE/d ln V was on average 1.0 eV from the measured one and its dE/dP 7 meV per GPa, though a soft crystal's error per GPa can be many times that."}, "notes": ["The remaining notes are on the crystal's structure and ground state.", "The gap in r²SCAN is typically 20 to 30% too narrow, by our tests."], "caution": "The crystal's structure or ground state is in some doubt; see the notes after the results.", "values": {"gap_slope_with_pressure_meV_per_GPa": 6.3, "gap_slope_with_log_volume_eV": -1.32, "least_direct_gap_slope_with_log_volume_eV": -9.2, "hydrostatic_bulk_modulus_GPa": 211}, "measured": ["Measured on AlN (wurtzite, P63mc): bulk modulus 210 GPa (300 K).", "Measured on AlN (wurtzite, P63mc): bulk modulus 210 GPa (300 K, adiabatic, derived from single-crystal stiffnesses).", "Measured on AlN (wurtzite, P63mc): bulk modulus 208 GPa.", "Measured on AlN (wurtzite, P63mc): pressure slope of the gap 49 meV/GPa."], "structure": {"cell": {"a": 3.096, "c": 37.681}, "sites": [["Al", "3a", 0, 0, 0], ["Al", "3a", 0, 0, 0.1332], ["Al", "3a", 0, 0, 0.2664], ["Al", "3a", 0, 0, 0.5329], ["Al", "3a", 0, 0, 0.733], ["N", "3a", 0, 0, 0.0828], ["N", "3a", 0, 0, 0.216], ["N", "3a", 0, 0, 0.4828], ["N", "3a", 0, 0, 0.6829], ["N", "3a", 0, 0, 0.9496]], "relaxed_in": "r²SCAN", "starting_structure": "a calculated one from the Open Quantum Materials Database"}, "ground_state": {"method": "r²SCAN", "program": "dft", "energy_above_hull_meV_per_atom": 16, "band_gap_eV": 4.47, "magnetic_order": "none"}, "notes_on_the_results": {"notes": ["With 2% less and more volume (steps of 0.02 in ln V), and the shape and atoms relaxed, the pressure changes by +4.37 and −4.05 GPa, which is a bulk modulus of 211 GPa. Each 1% of volume changes a by 0.33% and c by 0.34%.", "The r²SCAN gap changes by +26 meV when squeezed and by −27 meV when stretched, so dE/d ln V is −1.32 eV and dE/dP is 6.3 meV per GPa.", "The least direct gap changes by +185 meV when squeezed and by −183 meV when stretched, so its dE/d ln V is −9.20 eV and its dE/dP is 43.7 meV per GPa.", "The remaining notes are on the crystal's structure and ground state.", "The crystal lies 16 meV per atom above another structure of this formula, a measured one (COD 9008860) in space group P6_3mc."]}, "run_times": {"this_property": ["r²SCAN relaxation in a fixed cell, 5 runs (10 atoms, 361 k-points): from 6 s (3 steps) to 9 s (4 steps) on 16 vCPUs (AMD EPYC), summing to 36 s.", "r²SCAN single point with band energies, 3 runs (10 atoms, 121 k-points): from 6 s (bands at 29 k-points) to 7 s (bands at 36 k-points) on 4 vCPUs (AMD EPYC), summing to 20 s.", "Together these used 11 vCPU-minutes."]}}